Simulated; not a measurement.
{"formula": "Ba5Pt2O9", "space_group": "P321", "property": "point defect", "of": {"defect": "interstitial Pt"}, "method": {"name": "r²SCAN supercell at one k-point, searched from several starting structures in PBEsol, corrected for its size, and set against HSE06's band edges", "program": "VASP 6.6.1, with our DFT code for the band edges and the permittivity, and pydefect 0.10.1 for the correction"}, "notes": ["Charges from +4 to −2 were calculated, in a supercell of 96 atoms whose images lie 10.2 Å apart. There, at one mean-value k-point, away from Γ, VASP relaxed 14 defect structures with PBEsol, and then, with r²SCAN, the best at each charge that the defect held. A relaxation stops, often at its first step in the second functional, once it is predicted to gain under 4 meV more in the first or 8 meV in the second, and that gain is counted. One that runs out of steps may have up to 50 meV left. The size correction (after Kumagai and Oba) uses a static permittivity of 16.1 to 19.2 by axis.", "The band edges are HSE06's, by our DFT code, 3.7 eV apart. Aligned by the mean electrostatic potential, HSE06's valence-band top lies 0.85 eV below r²SCAN's, and its conduction-band bottom 0.47 eV above r²SCAN's, whose gap is 2.35 eV with the supercell's settings. These values leave out spin–orbit coupling, which narrows the ground state's gap by 0.12 eV. Unless it is said below, a deep level stays put while those edges move, so its depth changes by that edge's shift.", "Each charge's spin was chosen at a k-point that splits degenerate levels, and in PBEsol unless another came close there, so a higher one may be the true one. Only its likeliest places were calculated, so a lower one may have been missed. Only the nearest neighbours are listed, so longer bonds may be left out.", "The remaining notes are on the crystal's structure and ground state.", "In our tests on compounds of Rh, Ir, Pd, Pt or Au with oxygen or a halogen, the gap in r²SCAN was typically 30 to 50% narrower than HSE06's, which may itself be too wide.", "With spin–orbit coupling a gap in r²SCAN is usually too narrow, so it needn't be nearer the real one than the gap without."], "caution": "Some of these results are doubtful; see the notes after them.", "structure": {"cell": {"a": 10.188, "c": 8.926}, "sites": [["Ba", "1a", 0, 0, 0], ["Ba", "2d", "1/3", "2/3", 0.2466], ["Ba", "3e", 0.6339, 0, 0], ["Ba", "3f", 0.6697, 0, 0.5], ["Ba", "6g", 0.0313, 0.3347, 0.7361], ["Pt", "2c", 0, 0, 0.3458], ["Pt", "2d", "1/3", "2/3", 0.5912], ["Pt", "2d", "1/3", "2/3", 0.9001], ["O", "3f", 0.1484, 0, 0.5], ["O", "6g", 0.0069, 0.8329, 0.2215], ["O", "6g", 0.1718, 0.6497, 0.7458], ["O", "6g", 0.1754, 0.4897, 0.0251], ["O", "6g", 0.1764, 0.4938, 0.4664]], "relaxed_in": "r²SCAN", "starting_structure": "a calculated one from the Materials Project"}, "values": {"stable_charges": null, "transition_levels": null, "formation_energy_with_fermi_level_at_valence_band_top_eV": null, "formation_energy_with_fermi_level_in_mid_gap_eV": null}, "ground_state": {"method": "r²SCAN", "program": "our DFT code", "energy_above_hull_meV_per_atom": 0, "magnetic_order": "none"}, "notes_on_the_results": {"notes": ["The defect's levels aren't settled, since at a charge of −2 a run didn't finish or didn't settle.", "The study goes on without counting those runs of the defect, so none of the numbers below is settled. As the Fermi level rises through the gap, the defect's charge goes from +2 to 0, then −1. (+2/0) lies 1.22 eV above the valence-band top and 2.45 eV below the conduction-band bottom. It takes more than one electron at once (negative U), and there the charge +1 lies 0.32 eV higher. (0/−1) lies 2.58 eV above the valence-band top and 1.10 eV below the conduction-band bottom.", "At a charge of +2, it has 4 O at 2.05 to 2.16 Å, and one Ba atom has moved 1.1 Å away from it. At a charge of 0, it has 2 O at 2.02 to 2.07 Å, and one Ba atom has moved 0.8 Å away from it. At a charge of −1, with one unpaired electron and 55% of the atoms' spin on one Pt, it has 2 O at 1.99 to 2.11 Å, and one Ba atom has moved 0.7 Å away from it.", "Formation energy, not settled: 3.78 eV with the Fermi level in mid-gap (1.34 eV at the valence-band top and 2.68 eV at the conduction-band bottom), under the conditions of growth that favour the defect most, with a chemical potential, counted from the element at 0 K, of −0.17 eV for Pt, in equilibrium with solid Ba₂PtO₃ (structure by analogy) and solid Ba₄Pt₃O₉ from the Materials Project. Under the conditions that favour it least, it costs 0.80 eV more.", "At a charge of +2 the defect can capture an electron from the conduction-band bottom, which frees 2.13 eV. Its luminescence isn't settled, since its levels aren't, so these numbers are only for information. The atoms then move, by 7.0 amu^½ Å in mass-weighted distance, and give 0.85 eV to phonons, so the emission peaks at 1.29 eV. Of that relaxation, 0.21 eV is the correction for the cell's size, mostly for the ions' polarisation beyond it. The motion and its forces are only those within the cell. By the forces that set off that motion, the phonons' mean energy is 36 meV, and so the Huang–Rhys factor is 23. That makes the band 0.41 eV wide at half its height in the cold, and 0.53 eV at 300 K. The two states' parabolas cross 0.49 eV up, which is the classical barrier to capture without light. Any error in HSE06's gap passes into these energies. This capture is at the level (+2/+1), 1.54 eV above the valence-band top and 2.13 eV below the conduction-band bottom. That isn't among the levels above, since the state at a charge of +1 misses being stable by 0.32 eV where it comes nearest. In that state, with one unpaired electron and 59% of the atoms' spin on one Pt, it has 3 O at 2.09 to 2.32 Å, and one Ba atom has moved 1.0 Å away from it.", "At a charge of −2 at least one starting structure didn't settle, or rearranged the whole cell, and is left out. Where Pt has a partly filled d or f shell, its levels are less sure, since r²SCAN misplaces such a shell.", "The remaining notes are on the crystal's structure and ground state.", "The ground state's band edges weren't searched for again with spin–orbit coupling, so its gap with that may be too wide."], "on_the_method": {"known_error": "This sort of defect wasn't checked systematically, but donors' levels deeper than 0.1 eV were 0.4 eV from measured ones on average, and anion vacancies' 0.6 eV; formation energies were 0.5 eV off for Schottky and Frenkel pairs, nearly all in halides, and a like calculation of neutral oxygen vacancies was 0.8 eV off."}}, "run_times": {"this_property": ["Our DFT code, r²SCAN single point (48 atoms, 18 k-points): 55 s on 4 vCPUs (AMD EPYC).", "Our DFT code, HSE06 single point with band energies (48 atoms, 18 k-points, bands at 1 k-point): 6.2 min on 32 vCPUs (AMD EPYC).", "Our DFT code, r²SCAN single point with band energies (48 atoms, 36 k-points, bands at 4 k-points): 20 s on 16 vCPUs (AMD EPYC).", "Our DFT code, r²SCAN DFPT Γ-point phonons, permittivity and Born charges with their ground state (48 atoms, 3×3×3 k-mesh, further k-points of its own for the field's response): 7.3 min on 16 vCPUs (AMD EPYC).", "pydefect, finite-size charge corrections, 17 runs: 2 to 4 s each on 4 vCPUs (AMD EPYC), summing to 46 s.", "Its runs, timed or not, include those on the perfect crystal, and any on an element, but not those behind its hull of competing phases."]}}